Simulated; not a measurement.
{"formula": "Na2MgP2O7", "space_group": "R32", "property": "effective masses", "method": {"name": "r²SCAN without spin–orbit coupling or phonons, as the bare bands' conductivity masses, averaged over each edge's carriers at 300 K", "program": "The DFT code and BoltzTraP2 26.3.1", "known_error": "We have no test on bands as narrow as its holes', whose masses depend strongly on the functional, and whose real carriers often hop as small polarons, while in our tests the electrons' masses of 12 semiconductors were 8% off HSE06's."}, "notes": ["A carrier's mass is the harmonic mean over directions.", "The distance to the next band is the least at one k-point, among the states within 0.1 eV of the edge.", "Coordinates of k are in the reciprocal axes of the conventional cell.", "The remaining notes are on the crystal's structure and ground state.", "The gap in r²SCAN is typically 20 to 30% too narrow, by our tests."], "caution": "The crystal's structure or ground state is in some doubt; see the notes after the results.", "structure": {"cell": {"a": 5.33, "c": 19.538}, "sites": [["Na", "6c", 0, 0, 0.2666], ["Mg", "3a", 0, 0, 0], ["P", "6c", 0, 0, 0.4188], ["O", "3b", 0, 0, 0.5], ["O", "18f", 0.0224, 0.4715, 0.27]], "relaxed_in": "r²SCAN", "starting_structure": "a calculated one from the Alexandria database"}, "values": {"electron_mass_mₑ": 0.58, "electron_masses_by_direction_mₑ": {"in the ab plane": 0.58, "along c": 0.59}, "electron_density_of_states_mass_mₑ": 0.57, "effective_density_of_conduction_states_at_300_K_per_cm3": 1.1e+19, "conduction_bottom_at": "Γ", "distance_to_the_next_conduction_band_eV": 2.92, "hole_mass_mₑ": 3.4, "hole_masses_by_direction_mₑ": {"in the ab plane": 3.4, "along c": 3.4}, "hole_density_of_states_mass_mₑ": 12, "effective_density_of_valence_states_at_300_K_per_cm3": 1e+21, "valence_top_at": "zone-boundary point k = (0.5, 0, 0.5)", "distance_to_the_next_valence_band_eV": 0.01}, "ground_state": {"method": "r²SCAN", "program": "dft", "energy_above_hull_meV_per_atom": 85, "magnetic_order": "none"}, "notes_on_the_results": {"notes": ["The remaining notes are on the crystal's structure and ground state.", "The crystal lies 85 meV per atom above another structure of this formula, one built by analogy with a form of Na₂MnP₂O₇, in space group P-1."]}, "run_times": {"this_property": ["r²SCAN single point with band energies, 2 runs (12 atoms, 108 k-points): 12 s (bands at 10 k-points) and 13 s (bands at 40 k-points) on 4 vCPUs (Intel Xeon).", "r²SCAN single point with band energies, 4 runs (12 atoms, 108 k-points): from 11 s (bands at 256 k-points) to 21 s (bands at 259 k-points) on 16 vCPUs (Intel Xeon), summing to 62 s.", "BoltzTraP2, band interpolation and Boltzmann transport (12 atoms, 5 bands, 533 irreducible k-points): 19 s on 4 vCPUs (AMD EPYC).", "Together these used 19 vCPU-minutes."]}}